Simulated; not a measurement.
{"formula": "SbO2F", "space_group": "Cc", "property": "refractive index and optical absorption", "method": {"name": "r²SCAN by independent particles, moved to HSE06's gap, without excitons, local fields, phonons or spin–orbit coupling", "program": "dft", "known_error": "In our tests on 54 crystals with direct gaps over 1.2 eV, it missed the refractive index measured below the gap by 3% on average, while Abbe numbers were about a quarter too high, and absorption near the edge was often only half the measured."}, "notes": ["If p, d or f levels of Sb form a band edge, spin–orbit coupling mixes them, which can brighten a weak or forbidden transition, though not one that parity forbids, and can shrink the spread between polarisations.", "The onsets share the error of HSE06's gap. In our tests on 31 oxides and halides of Zn, Cd, Ga, In, Ge, Sn or Sb, HSE06's gap was nearly always narrower than the measured one, by 0.55 eV on average.", "The remaining notes are on the crystal's structure and ground state.", "The gap in r²SCAN is typically 20 to 30% too narrow, by our tests."], "caution": "The crystal's structure or ground state is in some doubt; see the notes after the results.", "structure": {"cell": {"a": 8.618, "b": 5.17, "c": 5.468, "beta": 124.58}, "sites": [["Sb", "4a", 0, 0.2185, 0], ["O", "4a", 0.0665, 0.0781, 0.7489], ["O", "4a", 0.2403, 0.3804, 0.2622], ["F", "4a", 0.4315, 0.0559, 0.7495]], "relaxed_in": "r²SCAN", "starting_structure": "a calculated one from the Materials Project"}, "values": {"refractive_index_at_long_wavelengths": 1.85, "electronic_permittivity": 3.41, "refractive_index_at_589_nm": 1.89, "refractive_index_at_589_nm_by_polarisation": {"at 8° from c": 1.84, "along b": 1.88, "nearly perpendicular to the bc plane": 1.95}, "birefringence_at_long_wavelengths": 0.103, "birefringence_at_589_nm": 0.113, "abbe_number": 24, "onset_of_direct_absorption_at_1_per_μm_eV": 3.46, "onset_above_band_gap_eV": 0.23, "onset_of_direct_absorption_at_10_per_μm_eV": 4.25, "direct_absorption_at_589_nm_per_μm": 0, "efficiency_of_an_ideal_solar_cell_0.5_μm_thick_by_direct_absorption_percent": 1.5}, "ground_state": {"method": "r²SCAN", "program": "dft", "energy_above_hull_meV_per_atom": 24, "magnetic_order": "none"}, "notes_on_the_results": {"notes": ["Every transition is moved up by 1.01 eV, which makes the least direct gap 3.26 eV, as in HSE06. The band gap in HSE06 is 3.23 eV, and without phonons nothing is absorbed between the two.", "The transition across r²SCAN's least direct gap, at Γ, is weak: its Kane energy 2|p|²/m is 0.19 eV, as a mean over polarisations. That is summed over the 2 transitions within about 0.03 eV of the lowest. The first transition at that point whose mean Kane energy is 1 eV or more lies 0.65 eV higher.", "Some polarisation reaches 1 per μm at 3.41 eV, and at 3.75 eV all of them do, a spread of 0.34 eV. The first polarisation lies nearly perpendicular to the ab plane and the last at 22° from a, 76° apart.", "Up to 10 eV, the mean ε₂, smoothed, has a peak of 2.0 at 5.8 eV.", "The remaining notes are on the crystal's structure and ground state.", "The crystal lies 24 meV per atom above another structure of this formula, one from our own calculations in space group P2_1/c, whose strongest bonds, judged by their lengths, form layers."]}, "run_times": {"this_property": ["HSE06 single point with band energies (8 atoms, 100 k-points, bands at 5 k-points): 22 s on 16 vCPUs (AMD EPYC).", "r²SCAN single point with independent-particle optics, 2 runs (8 atoms, 160 k-points): 33 s (1 k-point for the optics, 12 empty bands) and 93 s (24 empty bands) on 4 vCPUs.", "Together these used 14 vCPU-minutes."]}}